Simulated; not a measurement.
{"formula": "Rb2SmTbO4", "space_group": "P2/m", "property": "refractive index and optical absorption", "method": {"name": "r²SCAN by independent particles, moved to HSE06's gap, without excitons, local fields, phonons or spin–orbit coupling", "program": "our DFT code", "known_error": "We have no test with 4f electrons held in the core, and in our tests on 54 other crystals with direct gaps over 1.2 eV, it missed the refractive index measured below the gap by 3% on average."}, "notes": ["The 4f electrons of Sm and Tb are held in the core, so every transition from or to them is missing, and the real crystal can absorb light below these onsets.", "The remaining notes are on the crystal's structure and ground state.", "Sm and Tb are calculated as trivalent, with their 4f electrons held in the core, so those moments and levels are left out. Their PAW files are pslibrary's, regenerated with an added f projector that was set by agreement with VASP.", "The gap in r²SCAN is usually too narrow, unless a real 4f level lies inside it."], "values": {"refractive_index_at_long_wavelengths": 1.84, "electronic_permittivity": 3.39, "refractive_index_at_589_nm": 1.87, "refractive_index_at_589_nm_by_polarisation": {"perpendicular to the ab plane": 1.82, "along b": 1.9, "along a": 1.9}, "birefringence_at_long_wavelengths": 0.072, "birefringence_at_589_nm": 0.078, "abbe_number": 39, "onset_of_direct_absorption_at_1_per_μm_eV": 5.06, "onset_above_band_gap_eV": 0.14, "onset_of_direct_absorption_at_10_per_μm_eV": 5.41, "direct_absorption_at_589_nm_per_μm": 0, "efficiency_of_an_ideal_solar_cell_0.5_μm_thick_by_direct_absorption_percent": 0.0}, "structure": {"cell": {"a": 6.135, "b": 3.542, "c": 6.842, "beta": 107.39}, "sites": [["Rb", "1a", 0, 0, 0], ["Rb", "1e", 0.5, 0.5, 0], ["Sm", "1f", 0, 0.5, 0.5], ["Tb", "1g", 0.5, 0, 0.5], ["O", "2m", 0.2311, 0, 0.6789], ["O", "2n", 0.2786, 0.5, 0.3223]], "relaxed_in": "r²SCAN", "starting_structure": "a calculated one from the Alexandria database"}, "ground_state": {"method": "r²SCAN", "program": "our DFT code", "energy_above_hull_meV_per_atom": 2, "magnetic_order_without_4f_moments": "none"}, "notes_on_the_results": {"notes": ["Every transition is moved up by 0.99 eV, which makes the least direct gap 4.97 eV, as in HSE06. The band gap in HSE06 is 4.92 eV, and without phonons nothing is absorbed between the two.", "The transition across r²SCAN's least direct gap, at Γ, is weak: its Kane energy 2|p|²/m is 0.04 eV, as a mean over polarisations. That is summed over the 2 transitions within about 0.03 eV of the lowest. The first transition at that point whose mean Kane energy is 1 eV or more lies 0.18 eV higher.", "The polarisations' onsets lie close together: their spread, from where one reaches 1 per μm to where all do, is 0.06 eV.", "Up to 12 eV, the mean ε₂, smoothed by 0.1 eV, has peaks of 3.0 at 7.7 eV and 4.7 at 9.6 eV.", "The onsets share the error of HSE06's gap. In our tests on crystals other than halides to which it gave 4 to 6 eV, HSE06 missed 14 measured band gaps by 0.4 eV on average, nearly always too narrow, and 28 edges of absorption by as much, either way.", "The remaining notes are on the crystal's structure and ground state.", "Sm's empty 4f level may really lie below the conduction band, and narrow the gap. Tb's filled 4f level can really lie above the anions' bands, and narrow the gap greatly."]}, "run_times": {"this_property": ["Our DFT code, HSE06 single point with band energies (8 atoms, 48 k-points, bands at 6 k-points): 69 s on 16 vCPUs (Intel Xeon).", "Our DFT code, r²SCAN single point with independent-particle optics (8 atoms, 120 k-points, 60-point k-mesh for the optics, 71 bands, k·p interpolation between the k-points): 48 s on 4 vCPUs (Intel Xeon).", "Our DFT code, r²SCAN single point with independent-particle optics (8 atoms, 120 k-points, 1 k-point for the optics, 26 empty bands): 17 s on 4 vCPUs (Intel Xeon).", "Together these used 23 vCPU-minutes."]}}